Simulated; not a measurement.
{"formula": "Sn3Se2S", "space_group": "Immm", "property": "electric field gradients and quadrupole couplings", "method": {"name": "r²SCAN+rVV10", "program": "dft", "known_error": "These runs use's own PAW data, which differ from the ground state's."}, "notes": ["The gradients are for atoms at rest. Vzz is the tensor's principal value of largest size. A coupling is the size of eQVzz/h, for the isotope's tabulated quadrupole moment Q (Stone, IAEA, INDC(NDS)-0833, 2021). A site's number counts its element's sites in the structure's order.", "Spin–orbit coupling is left out, which can move the gradients at and beside Sn. In our tests it moved some heavy elements' by next to nothing, and Bi's in Bi₂Se₃ by over half.", "The remaining notes are on the crystal's structure and ground state.", "The ground state's two gaps alone don't show whether spin–orbit coupling has inverted the bands."], "caution": "Some of these results are doubtful; see the notes after them.", "structure": {"cell": {"a": 4.182, "b": 5.924, "c": 12.55}, "sites": [["Sn", "2a", 0, 0, 0], ["Sn", "4i", 0, 0, 0.3397], ["Se", "4j", 0.5, 0, 0.1688], ["S", "2d", 0.5, 0, 0.5]], "relaxed_in": "r²SCAN+rVV10", "starting_structure": "a calculated one from the Alexandria database"}, "values": {"sites": {"Sn1": {"Vzz_1e21_V_per_m2": 5.47, "asymmetry": 0.02}, "Sn2": {"Vzz_1e21_V_per_m2": -2.46, "asymmetry": 0.05}, "Se": {"Vzz_1e21_V_per_m2": -1.2, "asymmetry": 0.13}, "S": {"Vzz_1e21_V_per_m2": 1.03, "asymmetry": 0.13, "Vzz_axis": "along a", "isotope": "33S", "quadrupole_coupling_size_MHz": 1.73, "highest_NQR_line_MHz": 0.868}}}, "ground_state": {"method": "r²SCAN+rVV10", "program": "dft", "energy_above_hull_meV_per_atom": 63, "magnetic_order": "none"}, "notes_on_the_results": {"notes": ["By Löwdin's projections in the DFT code, S's p orbital along the axis of Vzz holds 1.51 electrons, and the two across it 1.54 each on average. These counts move charge from anions to cations, so they compare only between sites with like neighbours, and to about 0.03 electron. In our tests an imbalance of under 0.2 electron followed the gradient poorly.", "At Sn1, Sn2 and Se, a coarser mesh of k-points may change the gradient by up to a quarter, or by 0.04 × 10²¹ V/m² where it is small.", "The remaining notes are on the crystal's structure and ground state.", "The ground state's bands, in r²SCAN+rVV10, touch or overlap only slightly, and that functional can close a real gap."]}, "run_times": {"this_property": ["r²SCAN+rVV10 single point with electric field gradients (6 atoms, 2,560 k-points): 53 s on 4 vCPUs (Intel Xeon).", "r²SCAN+rVV10 single point with electric field gradients on a coarser k-mesh as a check (6 atoms, 1,125 k-points): 27 s on 4 vCPUs (Intel Xeon).", "r²SCAN+rVV10 single point (6 atoms, 243 k-points): 15 s on 4 vCPUs (AMD EPYC).", "Together these used 6.3 vCPU-minutes."]}}